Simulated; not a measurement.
{"formula": "Tl2InCl3", "space_group": "Cmcm", "property": "spin–orbit splittings at the band edges", "method": {"name": "r²SCAN with spin–orbit coupling", "program": "dft", "known_error": "In our tests on 11 semiconductors with no atom heavier than tellurium, r²SCAN's split-off energies were typically 5% under the measured ones (in Carrier and Wei, arXiv:cond-mat/0403409), while its gaps are usually too narrow, and its spin splittings have had only one test against measurement (Sakano et al., arXiv:1205.3005)."}, "notes": ["The bands, and so the gap, were made self-consistent with spin–orbit coupling, with no atom moved.", "The crystal has an inversion, which with time reversal keeps every level twofold, so no band's spins are split.", "Coordinates of k are in the reciprocal axes of the conventional cell.", "The remaining notes are on the crystal's structure and ground state.", "Without spin–orbit coupling, the gap in r²SCAN+rVV10 of a halide of Tl or Pb is typically about 10% too narrow.", "With spin–orbit coupling a gap in r²SCAN+rVV10 is usually too narrow, so it needn't be nearer the real one than the gap without."], "caution": "The crystal's structure or ground state is in some doubt; see the notes after the results.", "structure": {"cell": {"a": 18.396, "b": 6.506, "c": 6.087}, "sites": [["Tl", "8g", 0.1627, 0.2926, 0.25], ["In", "4c", 0, 0.7299, 0.25], ["Cl", "4c", 0, 0.1465, 0.25], ["Cl", "8g", 0.1676, 0.8202, 0.25]], "relaxed_in": "r²SCAN+rVV10", "starting_structure": "a calculated one from the Alexandria database"}, "values": {"r²SCAN_gap_without_the_coupling_eV": 2.59, "r²SCAN_gap_with_the_coupling_eV": 2.37, "valence_top_at": "near k = (0.5, 0.5, 0.37)", "conduction_bottom_at": "near k = (0.5, 0.5, 0.37)", "valence_spin_splitting_meV": 0, "valence_spin_splitting_coefficient_α_eV_Å": 0, "conduction_spin_splitting_meV": 0, "conduction_spin_splitting_coefficient_α_eV_Å": 0}, "ground_state": {"method": "r²SCAN+rVV10", "program": "dft", "energy_above_hull_meV_per_atom": 48, "magnetic_order": "none"}, "notes_on_the_results": {"notes": ["Without the coupling, neither edge is a threefold level that lies clear of the other bands, so no split-off energy is given.", "The remaining notes are on the crystal's structure and ground state.", "The crystal's relaxation moved far from the starting structure.", "Another structure of this formula, one from Alexandria in space group Cmc2_1, lies 20 meV per atom below the crystal."]}, "run_times": {"this_property": ["r²SCAN single point, 2 runs (12 atoms): 13 s (24 k-points) and 22 s (120 k-points) on 4 vCPUs (Intel Xeon).", "r²SCAN single point with band energies (12 atoms, 24 k-points, bands at 53 k-points): 6 s on 16 vCPUs (Intel Xeon).", "r²SCAN single point with band energies (12 atoms, 24 k-points, bands at 24 k-points): 14 s on 4 vCPUs (Intel Xeon).", "r²SCAN+SOC single point with band energies (12 atoms, 24 k-points, with a search for the band edges over many further k-points): 25 s on 16 vCPUs (Intel Xeon).", "Together these used 12 vCPU-minutes."]}}